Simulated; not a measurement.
{"material": "amorphous Lu₀.₉Al₀.₁O₁.₅ on monolayer MoS₂", "family": "amorphous insulators on monolayer channels", "design": {"channel": "MoS2", "host": "Lu", "guest": "Al", "share": 0.1, "nitrogen": 0}, "what": "one periodic stack of amorphous Lu₀.₉Al₀.₁O₁.₅ and monolayer MoS₂, with two interfaces", "formula": "Al4Lu40Mo12H8O70S24", "method": "A stack is periodic, with one perfect trigonal prismatic sheet of 12 formula units between the two faces of a film of the insulator. The film was melted and quenched alone by the learned potential PET-MAD, with every mass set to 25 u, and four hydrogens on each face, which extra anions balance (two H₂O in an oxide). Restraints kept it within 21 Å, the anions apart, and each hydrogen on an anion near its face. That potential, with D3's dispersion, laid the sheet on the film and set the stack's height. Then r²SCAN+rVV10 relaxed its atoms for up to about eight steps at Γ, and r²SCAN at one other k-point lined up the sheet and the film's middle by the potentials at their atoms. The insulator's edges are medians over 6 cells of the glass alone, which PET-MAD quenched and r²SCAN relaxed. They are from PBE0 with 1/ε∞ of exact exchange, in one snapshot of PET-MAD's zero-point and 300 K vibrations. The sheet is cut from the 2H crystal, as r²SCAN+rVV10 relaxes that. Its edges are the free sheet's in HSE06, each moved as spin–orbit coupling moves r²SCAN's. The code is our DFT code, but for the crystal, the spin–orbit shifts and the glass's ε∞, which are VASP's.", "check_against_measurements": {"summary": "This method failed its check, against 20 barriers for holes by photoemission on MoS₂ and WS₂ of one or more layers. A change of insulator was 1.31 eV off (root mean square), where 0.5 was allowed and predicting no change gives 1.28. The values were 1.0 eV off, and the worst, one each of TiO₂ and ZnO, 2.5 eV. Three changes of channel on silica were 0.95 eV off, against 0.57. Six conduction edges by internal photoemission were from 0.4 eV too low to 1.4 eV too high. These figures are from before hydrogen was tethered to the anions in the melt. The channel's gap, which the barrier for electrons subtracts, is unchecked, as are the density, the permittivity and the bonds.", "properties": {}}, "caveats": ["The barriers rest on the dipoles of the film's faces, which the potential and the assumed amount of hydrogen set, and the standard errors leave that out. The potential feels no long-range field, and nothing keeps a film unpolarised. So a stack's barriers are for the film's middle, between faces whose own can differ by 2 eV. An insulator that is grown on a sheet may meet it quite differently, and its screening of the sheet's gap isn't included.", "A stack has a gap if r²SCAN gives it over 0.3 eV at its one k-point. The others are averaged in, and the mean is unsound if they are the majority.", "By our own rule, a cell is partly crystallised if its cations' strongest Bragg peak is over half a perfect crystal's. Glassy ones have 0.15 to 0.4 of it, and some lie between.", "The hybrid's gaps of these glasses can miss those of real films by about 2 eV either way. Silica's is 9.9 eV against a measured 8.9 (Afanas'ev and Stesmans, 2000).", "The quick quench leaves defects in some films, such as molecules of water, or silicon with under four anions."], "this_stack": {"electron_barrier_ev": 3.152, "hole_barrier_ev": 0.484, "r2scan_gap_at_one_k_point_ev": 1.028}, "mean_of_all_stacks": {"electron_barrier_ev": 3.189, "hole_barrier_ev": 0.446, "percent_with_a_gap": 100.0}, "partly_crystallised": false, "strongest_bragg_peak_of_the_cations": 0.249, "closest_pair_across_without_hydrogen": {"atoms": "S–O", "angstrom": 3.06}, "hydrogens_on_no_anion": 0, "oxygens_with_two_or_more_hydrogens": 0, "quench_ps": 14.7, "structure_from_learned_potential": {"lattice_angstrom": [[11.0, 0.0, 0.0], [-5.5, 9.526, 0.0], [0.0, 0.0, 23.273]], "sites_fractional": [["Mo", 0.1701, 0.6519, 0.0647], ["S", 0.838, 0.3196, 0.9963], ["S", 0.8386, 0.3217, 0.1295], ["Mo", 0.3392, 0.9876, 0.0632], ["S", 0.0069, 0.6534, 0.9959], ["S", 0.0047, 0.6547, 0.1299], ["Mo", 0.1733, 0.1537, 0.0613], ["S", 0.8382, 0.8194, 0.9951], ["S", 0.8393, 0.8202, 0.1287], ["Mo", 0.3397, 0.4871, 0.0636], ["S", 0.0042, 0.1528, 0.9959], ["S", 0.0065, 0.1511, 0.1277], ["Mo", 0.5072, 0.8196, 0.0645], ["S", 0.1709, 0.4864, 0.9979], ["S", 0.1714, 0.4854, 0.1309], ["Mo", 0.504, 0.319, 0.062], ["S", 0.1726, 0.9857, 0.995], ["S", 0.1723, 0.9883, 0.1279], ["Mo", 0.6715, 0.6541, 0.0624], ["S", 0.3393, 0.322, 0.9951], ["S", 0.3384, 0.3187, 0.1291], ["Mo", 0.8374, 0.985, 0.0622], ["S", 0.5052, 0.6543, 0.9965], ["S", 0.5067, 0.6535, 0.1309], ["Mo", 0.6708, 0.1523, 0.0634], ["S", 0.3384, 0.8167, 0.9998], ["S", 0.3389, 0.821, 0.1307], ["Mo", 0.8389, 0.4881, 0.0625], ["S", 0.5053, 0.1526, 0.9959], ["S", 0.505, 0.1544, 0.1301], ["Mo", 0.0053, 0.82, 0.062], ["S", 0.672, 0.4872, 0.9955], ["S", 0.669, 0.4858, 0.128], ["Mo", 0.0048, 0.3192, 0.0633], ["S", 0.67, 0.9855, 0.9963], ["S", 0.6737, 0.9877, 0.1304], ["O", 0.9164, 0.7239, 0.8501], ["O", 0.9792, 0.0939, 0.7582], ["Lu", 0.9495, 0.7565, 0.3001], ["O", 0.8731, 0.1034, 0.4321], ["Lu", 0.2391, 0.0786, 0.3338], ["Lu", 0.5119, 0.6661, 0.7008], ["O", 0.2456, 0.0489, 0.8287], ["Lu", 0.5673, 0.2259, 0.5888], ["O", 0.8321, 0.3569, 0.4637], ["O", 0.6424, 0.2517, 0.6851], ["Lu", 0.852, 0.4065, 0.6586], ["O", 0.5278, 0.4917, 0.8638], ["Lu", 0.2671, 0.7424, 0.3535], ["Lu", 0.3223, 0.5983, 0.4696], ["O", 0.5545, 0.2263, 0.8533], ["Lu", 0.2454, 0.3508, 0.5973], ["O", 0.3904, 0.6038, 0.7769], ["O", 0.4235, 0.2221, 0.2945], ["Lu", 0.9039, 0.1532, 0.3331], ["O", 0.0575, 0.6345, 0.3146], ["Lu", 0.4244, 0.9191, 0.5183], ["O", 0.6701, 0.7699, 0.3994], ["O", 0.4208, 0.8082, 0.4362], ["O", 0.3211, 0.6732, 0.6717], ["O", 0.0842, 0.2906, 0.8645], ["Lu", 0.8378, 0.7379, 0.4282], ["O", 0.2457, 0.7071, 0.5301], ["O", 0.3875, 0.31, 0.7794], ["Lu", 0.6576, 0.9632, 0.6296], ["Lu", 0.1668, 0.544, 0.737], ["Lu", 0.6214, 0.416, 0.3098], ["O", 0.7876, 0.298, 0.5764], ["Lu", 0.5104, 0.3429, 0.6996], ["O", 0.9279, 0.342, 0.7444], ["O", 0.7429, 0.6586, 0.5203], ["Lu", 0.8285, 0.1736, 0.5151], ["O", 0.08, 0.896, 0.739], ["O", 0.3477, 0.9021, 0.8788], ["Lu", 0.9849, 0.7586, 0.6718], ["Al", 0.9838, 0.2433, 0.7976], ["Lu", 0.1651, 0.631, 0.6121], ["O", 0.0183, 0.593, 0.6954], ["O", 0.2814, 0.9898, 0.5296], ["Al", 0.6483, 0.2642, 0.4479], ["Lu", 0.8124, 0.4973, 0.5271], ["Lu", 0.191, 0.1237, 0.75], ["O", 0.9721, 0.9077, 0.4888], ["O", 0.6083, 0.2679, 0.3779], ["O", 0.6519, 0.7619, 0.6204], ["O", 0.8027, 0.1348, 0.8206], ["O", 0.3719, 0.6611, 0.3124], ["Al", 0.5333, 0.3597, 0.8259], ["O", 0.9666, 0.6491, 0.4659], ["Lu", 0.3719, 0.9111, 0.7005], ["Lu", 0.3735, 0.3094, 0.482], ["O", 0.9023, 0.337, 0.3408], ["Lu", 0.98, 0.2008, 0.6751], ["O", 0.3911, 0.263, 0.5827], ["O", 0.1066, 0.9478, 0.2606], ["O", 0.3555, 0.1124, 0.6916], ["O", 0.7208, 0.7424, 0.7414], ["O", 0.5897, 0.3418, 0.5007], ["Lu", 0.9056, 0.4156, 0.2587], ["Lu", 0.9582, 0.5076, 0.3958], ["O", 0.0829, 0.4053, 0.6321], ["O", 0.8039, 0.5822, 0.3643], ["Lu", 0.3123, 0.4363, 0.8357], ["O", 0.1593, 0.3513, 0.7639], ["Lu", 0.4284, 0.792, 0.8199], ["O", 0.6487, 0.821, 0.845], ["O", 0.9663, 0.6134, 0.5885], ["O", 0.7886, 0.8226, 0.2704], ["Lu", 0.5473, 0.1147, 0.3122], ["O", 0.1986, 0.8407, 0.6378], ["O", 0.4369, 0.4701, 0.6581], ["Lu", 0.2295, 0.0521, 0.6133], ["Lu", 0.0709, 0.0944, 0.4386], ["O", 0.2411, 0.7538, 0.7742], ["O", 0.1557, 0.1759, 0.6578], ["Al", 0.4086, 0.0637, 0.8403], ["Lu", 0.7593, 0.9537, 0.7661], ["O", 0.8753, 0.0854, 0.5941], ["O", 0.6682, 0.9342, 0.5247], ["O", 0.281, 0.1479, 0.4233], ["O", 0.6924, 0.2869, 0.2607], ["O", 0.7676, 0.0928, 0.6984], ["O", 0.1707, 0.5421, 0.4047], ["O", 0.1583, 0.2379, 0.5148], ["Lu", 0.6944, 0.2162, 0.7733], ["Lu", 0.7205, 0.6537, 0.8215], ["Lu", 0.2958, 0.4419, 0.3438], ["Lu", 0.0813, 0.8047, 0.5291], ["O", 0.3404, 0.9529, 0.3357], ["Lu", 0.5768, 0.5595, 0.5824], ["Lu", 0.8295, 0.8786, 0.5558], ["O", 0.815, 0.5655, 0.2477], ["O", 0.3889, 0.5127, 0.5399], ["O", 0.5034, 0.5181, 0.3079], ["Lu", 0.1143, 0.8274, 0.8186], ["O", 0.6649, 0.0007, 0.3361], ["O", 0.0035, 0.89, 0.6012], ["O", 0.9643, 0.2535, 0.2478], ["O", 0.4939, 0.0016, 0.6075], ["O", 0.484, 0.0159, 0.7838], ["O", 0.3046, 0.6138, 0.8769], ["O", 0.6819, 0.4556, 0.6202], ["O", 0.6051, 0.1026, 0.4782], ["O", 0.6676, 0.4384, 0.7735], ["O", 0.0046, 0.8979, 0.3736], ["Lu", 0.5908, 0.7353, 0.315], ["O", 0.1217, 0.2152, 0.3503], ["O", 0.3791, 0.463, 0.4242], ["Lu", 0.6474, 0.939, 0.4256], ["O", 0.55, 0.8703, 0.7195], ["H", 0.7764, 0.5612, 0.21], ["H", 0.8058, 0.8473, 0.2304], ["H", 0.1509, 0.963, 0.2237], ["H", 0.9868, 0.2185, 0.2141], ["H", 0.2589, 0.6084, 0.9127], ["H", 0.0387, 0.2536, 0.9007], ["H", 0.6826, 0.872, 0.8805], ["H", 0.3393, 0.8881, 0.92]]}, "structure_after_r2scan": {"lattice_angstrom": [[11.0, 0.0, 0.0], [-5.5, 9.526, 0.0], [0.0, 0.0, 23.273]], "sites_fractional": [["Mo", 0.1776, 0.6047, 0.0647], ["S", 0.8439, 0.2715, 0.9961], ["S", 0.8436, 0.2738, 0.1303], ["Mo", 0.3457, 0.9394, 0.0641], ["S", 0.0124, 0.6056, 0.9962], ["S", 0.01, 0.604, 0.131], ["Mo", 0.1783, 0.1063, 0.0632], ["S", 0.8448, 0.7727, 0.9958], ["S", 0.845, 0.772, 0.1299], ["Mo", 0.3456, 0.4391, 0.0639], ["S", 0.0107, 0.1056, 0.9963], ["S", 0.0119, 0.1054, 0.1307], ["Mo", 0.512, 0.7717, 0.0649], ["S", 0.178, 0.4386, 0.9975], ["S", 0.1786, 0.4382, 0.1313], ["Mo", 0.5104, 0.2718, 0.0631], ["S", 0.1781, 0.9389, 0.9963], ["S", 0.1784, 0.939, 0.1296], ["Mo", 0.6776, 0.6055, 0.0628], ["S", 0.3444, 0.2729, 0.9958], ["S", 0.3446, 0.2717, 0.1308], ["Mo", 0.8448, 0.939, 0.0636], ["S", 0.511, 0.6067, 0.9965], ["S", 0.5125, 0.6047, 0.1315], ["Mo", 0.6775, 0.106, 0.064], ["S", 0.3454, 0.7706, 0.999], ["S", 0.3447, 0.7723, 0.132], ["Mo", 0.8436, 0.4388, 0.0627], ["S", 0.5121, 0.106, 0.9967], ["S", 0.5111, 0.1066, 0.1314], ["Mo", 0.011, 0.7717, 0.0632], ["S", 0.677, 0.4387, 0.9952], ["S", 0.6759, 0.4374, 0.1294], ["Mo", 0.0106, 0.272, 0.0639], ["S", 0.6771, 0.9384, 0.9971], ["S", 0.679, 0.9399, 0.1315], ["O", 0.9024, 0.7236, 0.8506], ["O", 0.9745, 0.1064, 0.7591], ["Lu", 0.9531, 0.7746, 0.3], ["O", 0.8749, 0.1243, 0.4299], ["Lu", 0.2415, 0.099, 0.3326], ["Lu", 0.5073, 0.6785, 0.7002], ["O", 0.2338, 0.0415, 0.8299], ["Lu", 0.5665, 0.2406, 0.5878], ["O", 0.8321, 0.3733, 0.4622], ["O", 0.637, 0.2644, 0.6847], ["Lu", 0.8474, 0.4203, 0.6585], ["O", 0.5182, 0.4965, 0.8669], ["Lu", 0.2721, 0.7615, 0.352], ["Lu", 0.3241, 0.615, 0.469], ["O", 0.5428, 0.2306, 0.857], ["Lu", 0.2431, 0.3651, 0.5979], ["O", 0.3921, 0.614, 0.7779], ["O", 0.4267, 0.2419, 0.2924], ["Lu", 0.9065, 0.1729, 0.3341], ["O", 0.0603, 0.6522, 0.3124], ["Lu", 0.4225, 0.9358, 0.5175], ["O", 0.6697, 0.7864, 0.3976], ["O", 0.4206, 0.8255, 0.4342], ["O", 0.3173, 0.6883, 0.6725], ["O", 0.075, 0.3026, 0.8659], ["Lu", 0.8348, 0.7525, 0.4272], ["O", 0.2486, 0.7225, 0.5294], ["O", 0.3764, 0.3131, 0.7828], ["Lu", 0.6543, 0.978, 0.6305], ["Lu", 0.1568, 0.5524, 0.7351], ["Lu", 0.6242, 0.4344, 0.3086], ["O", 0.7877, 0.3148, 0.5753], ["Lu", 0.5005, 0.3499, 0.701], ["O", 0.9215, 0.3541, 0.7461], ["O", 0.7412, 0.6732, 0.5196], ["Lu", 0.8274, 0.1884, 0.515], ["O", 0.0646, 0.9043, 0.7371], ["O", 0.3696, 0.9186, 0.8844], ["Lu", 0.9702, 0.7671, 0.6693], ["Al", 0.9768, 0.2551, 0.7981], ["Lu", 0.1649, 0.6488, 0.6108], ["O", 0.0078, 0.6074, 0.6982], ["O", 0.2799, 0.0057, 0.5295], ["Al", 0.6483, 0.2802, 0.4464], ["Lu", 0.8122, 0.5133, 0.5263], ["Lu", 0.183, 0.1301, 0.7509], ["O", 0.968, 0.9227, 0.4875], ["O", 0.6118, 0.2844, 0.3758], ["O", 0.6498, 0.7761, 0.62], ["O", 0.7962, 0.1438, 0.8216], ["O", 0.3764, 0.6815, 0.3091], ["Al", 0.5226, 0.3635, 0.829], ["O", 0.9666, 0.6654, 0.4649], ["Lu", 0.3665, 0.9206, 0.7013], ["Lu", 0.3728, 0.3243, 0.482], ["O", 0.8994, 0.3545, 0.3394], ["Lu", 0.9763, 0.2141, 0.6756], ["O", 0.3904, 0.2772, 0.5842], ["O", 0.1079, 0.9674, 0.2576], ["O", 0.3477, 0.1199, 0.6943], ["O", 0.7181, 0.7532, 0.7408], ["O", 0.5882, 0.3561, 0.4993], ["Lu", 0.9098, 0.4355, 0.2583], ["Lu", 0.9607, 0.5262, 0.3955], ["O", 0.082, 0.4232, 0.6361], ["O", 0.8076, 0.5995, 0.3626], ["Lu", 0.3051, 0.4455, 0.8352], ["O", 0.153, 0.3638, 0.7652], ["Lu", 0.4249, 0.801, 0.8203], ["O", 0.6444, 0.8301, 0.845], ["O", 0.9663, 0.6306, 0.588], ["O", 0.7921, 0.8362, 0.266], ["Lu", 0.5514, 0.1312, 0.31], ["O", 0.1931, 0.8526, 0.6385], ["O", 0.4332, 0.4818, 0.6585], ["Lu", 0.2274, 0.0649, 0.6146], ["Lu", 0.0697, 0.1103, 0.4384], ["O", 0.2354, 0.7608, 0.7756], ["O", 0.1537, 0.1901, 0.6594], ["Al", 0.4012, 0.0667, 0.8417], ["Lu", 0.7549, 0.9637, 0.766], ["O", 0.8716, 0.1006, 0.5952], ["O", 0.6704, 0.9521, 0.5226], ["O", 0.2808, 0.1646, 0.422], ["O", 0.6955, 0.3027, 0.256], ["O", 0.7628, 0.1079, 0.6997], ["O", 0.1739, 0.5596, 0.4027], ["O", 0.1561, 0.2513, 0.5149], ["Lu", 0.6885, 0.225, 0.7727], ["Lu", 0.7078, 0.6565, 0.8202], ["Lu", 0.3002, 0.4603, 0.3429], ["Lu", 0.0784, 0.8227, 0.5284], ["O", 0.3425, 0.9713, 0.3315], ["Lu", 0.5756, 0.5724, 0.5824], ["Lu", 0.8257, 0.8932, 0.5549], ["O", 0.8188, 0.5842, 0.2455], ["O", 0.3866, 0.5246, 0.5394], ["O", 0.5104, 0.5399, 0.3074], ["Lu", 0.0956, 0.8254, 0.8126], ["O", 0.668, 0.016, 0.3336], ["O", 0.0015, 0.9067, 0.6001], ["O", 0.9754, 0.2775, 0.2467], ["O", 0.4913, 0.0163, 0.607], ["O", 0.4781, 0.024, 0.7846], ["O", 0.2983, 0.6215, 0.8787], ["O", 0.684, 0.4726, 0.6199], ["O", 0.6046, 0.1185, 0.4768], ["O", 0.6551, 0.4431, 0.7758], ["O", 0.0028, 0.9156, 0.3721], ["Lu", 0.5965, 0.7586, 0.3126], ["O", 0.1245, 0.2328, 0.3484], ["O", 0.3796, 0.478, 0.4236], ["Lu", 0.6476, 0.9552, 0.4247], ["O", 0.5468, 0.8829, 0.7203], ["H", 0.7758, 0.5902, 0.2105], ["H", 0.8346, 0.8982, 0.2339], ["H", 0.1715, 0.9742, 0.2278], ["H", 0.0187, 0.2487, 0.2181], ["H", 0.2349, 0.6145, 0.9085], ["H", 0.0238, 0.2641, 0.9009], ["H", 0.681, 0.8866, 0.8792], ["H", 0.336, 0.8984, 0.9232]]}, "definitions": "The barrier for holes is the channel's valence edge less the insulator's, and that for electrons is the insulator's conduction edge less the channel's. By our own rule, the glass's valence edge passes over one filled level for every 20 anions, which in oxides usually puts it 0.2 to 0.7 eV under the highest, and with nitrogen can put it further. Its conduction edge passes over up to as many empty levels that are spread over fewer than ten atoms.", "run_times": ["r²SCAN and HSE06 on the channel in our DFT code, 2 runs (3 to 12 atoms): 8 to 30 s each on 16 vCPUs (AMD EPYC, Intel Xeon).", "melt, quench and vibrations of the glass with PET-MAD, 6 runs (100 atoms): 1,459 to 2,030 s each on 4 vCPUs (AMD EPYC, Intel Xeon).", "r²SCAN relaxation of the glass in our DFT code, 6 runs (100 atoms): 178 to 624 s each on 16 vCPUs (AMD EPYC, Intel Xeon).", "levels of the glass in our DFT code, once with HSE06 and twice with dielectric-dependent PBE0, 6 runs (100 atoms): 453 to 827 s each on 16 vCPUs (AMD EPYC, Intel Xeon).", "melt and quench of the film with PET-MAD, 16 runs (122 atoms): 729 to 2,105 s each on 4 vCPUs (AMD EPYC, Intel Xeon).", "relaxation of the sheet on the film with PET-MAD and D3, 16 runs (158 atoms): 280 to 616 s each on 4 vCPUs (AMD EPYC, Intel Xeon).", "r²SCAN+rVV10 relaxation of the stack in our DFT code, 16 runs (158 atoms): 95 to 241 s each on 16 vCPUs (AMD EPYC, Intel Xeon)."]}